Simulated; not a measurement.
{"series": "exchange with a surface group, as the crystal changes (reaction: Si₃H₈(g) + H* → SiH₃* + Si₂H₆(g); face: (001)-2×1; cover of the other sites: H)", "what_changes": "the crystal", "about": "These values are gathered from the members' own records, and the series may have further members that aren't given here. A pair of members is compared in the methods that have both. The methods disagree on it if two put it in opposite orders, each by more than any stated margin, and it's otherwise too close to tell if one is within that margin. Signs are counted likewise. A percentage is null where the mean size is within the margin. Agreement between methods doesn't show that they're right.", "quantities": [{"quantity": "the barrier from the lowest earlier minimum on the surface to the saddle, in eV", "methods_and_checks": ["Plane-wave PAW DFT on slabs in the DFT code, with no zero-point terms. A learned potential proposed the structures, r²SCAN+rVV10 converged them, and any other method is a single point on those. This sort of step hasn't been checked against measurements. Where 17 of our saddles' energies from the gas were set against experiments, mostly for small molecules on silicon and metals, r²SCAN+rVV10 was off by 0.38 eV on average (70% of their mean size), and too low in 16. On the same structures the error was 0.30 eV (55%) in rev-vdW-DF2, 0.28 eV (51%) in RPBE. RPBE has no dispersion term, so can put a state that dispersion binds, as it does a large adsorbed molecule, far too high. The methods' agreement is therefore also counted without it. A value “on a cluster” is a hybrid's on the slab, corrected to the named method on a cluster that is cut from it, and so isn't independent of that hybrid's."], "members": [{"member": "Ge, at a surface Ge atom", "note": "Its own record lists a doubt.", "r²SCAN+rVV10": 1.89, "CCSD(T) on a cluster": 2.04, "HSE06-D3(BJ)": 1.92, "rev-vdW-DF2": 1.73, "RPBE": 1.58, "ωB97M-V": 1.96}, {"member": "Si, at a surface Si atom", "r²SCAN+rVV10": 1.87, "CCSD(T) on a cluster": 2.02, "HSE06-D3(BJ)": 1.84, "rev-vdW-DF2": 1.75, "RPBE": 1.57, "ωB97M-V": 1.9}], "agreement": {"margin": 0.03, "all methods but CCSD(T) on a cluster and RPBE": {"on_each_member's_sign": {"agree": 2, "disagree": 0}, "on_each_pair's_order": {"agree": 0, "disagree": 0, "too_close_to_tell": 1}}, "all methods": {"on_each_member's_sign": {"agree": 2, "disagree": 0}, "on_each_pair's_order": {"agree": 0, "disagree": 0, "too_close_to_tell": 1}}, "HSE06-D3(BJ) against r²SCAN+rVV10": {"on_each_member's_sign": {"agree": 2, "disagree": 0}, "on_each_pair's_order": {"agree": 0, "disagree": 0, "too_close_to_tell": 1}, "mean_difference": 0.0, "mean_absolute_difference_as_percent_of_the_mean_size": 1.6, "mean_absolute_difference_in_changes_between_members_as_percent_of_their_mean_size": null}, "rev-vdW-DF2 against r²SCAN+rVV10": {"on_each_member's_sign": {"agree": 2, "disagree": 0}, "on_each_pair's_order": {"agree": 0, "disagree": 0, "too_close_to_tell": 1}, "mean_difference": -0.14, "mean_absolute_difference_as_percent_of_the_mean_size": 7.4, "mean_absolute_difference_in_changes_between_members_as_percent_of_their_mean_size": null}, "ωB97M-V against r²SCAN+rVV10": {"on_each_member's_sign": {"agree": 2, "disagree": 0}, "on_each_pair's_order": {"agree": 0, "disagree": 0, "too_close_to_tell": 1}, "mean_difference": 0.05, "mean_absolute_difference_as_percent_of_the_mean_size": 2.7, "mean_absolute_difference_in_changes_between_members_as_percent_of_their_mean_size": null}, "CCSD(T) on a cluster against r²SCAN+rVV10": {"on_each_member's_sign": {"agree": 2, "disagree": 0}, "on_each_pair's_order": {"agree": 0, "disagree": 0, "too_close_to_tell": 1}, "mean_difference": 0.15, "mean_absolute_difference_as_percent_of_the_mean_size": 8.0, "mean_absolute_difference_in_changes_between_members_as_percent_of_their_mean_size": null}, "RPBE against r²SCAN+rVV10": {"on_each_member's_sign": {"agree": 2, "disagree": 0}, "on_each_pair's_order": {"agree": 0, "disagree": 0, "too_close_to_tell": 1}, "mean_difference": -0.305, "mean_absolute_difference_as_percent_of_the_mean_size": 16.2, "mean_absolute_difference_in_changes_between_members_as_percent_of_their_mean_size": null}}}, {"quantity": "the largest rise on the whole way from the reactants to the products, any desorption included, in eV", "methods_and_checks": ["Plane-wave PAW DFT on slabs in the DFT code, with no zero-point terms. A learned potential proposed the structures, r²SCAN+rVV10 converged them, and any other method is a single point on those. This sort of step hasn't been checked against measurements. Where 17 of our saddles' energies from the gas were set against experiments, mostly for small molecules on silicon and metals, r²SCAN+rVV10 was off by 0.38 eV on average (70% of their mean size), and too low in 16. On the same structures the error was 0.30 eV (55%) in rev-vdW-DF2, 0.28 eV (51%) in RPBE. RPBE has no dispersion term, so can put a state that dispersion binds, as it does a large adsorbed molecule, far too high. The methods' agreement is therefore also counted without it. A value “on a cluster” is a hybrid's on the slab, corrected to the named method on a cluster that is cut from it, and so isn't independent of that hybrid's."], "members": [{"member": "Ge, at a surface Ge atom", "note": "Its own record lists a doubt.", "r²SCAN+rVV10": 1.89, "CCSD(T) on a cluster": 2.04, "HSE06-D3(BJ)": 1.92, "rev-vdW-DF2": 1.73, "RPBE": 1.99, "ωB97M-V": 1.96}, {"member": "Si, at a surface Si atom", "r²SCAN+rVV10": 1.87, "CCSD(T) on a cluster": 2.02, "HSE06-D3(BJ)": 1.84, "rev-vdW-DF2": 1.75, "RPBE": 2.01, "ωB97M-V": 1.9}], "agreement": {"margin": 0.03, "all methods but CCSD(T) on a cluster and RPBE": {"on_each_member's_sign": {"agree": 2, "disagree": 0}, "on_each_pair's_order": {"agree": 0, "disagree": 0, "too_close_to_tell": 1}}, "all methods": {"on_each_member's_sign": {"agree": 2, "disagree": 0}, "on_each_pair's_order": {"agree": 0, "disagree": 0, "too_close_to_tell": 1}}, "HSE06-D3(BJ) against r²SCAN+rVV10": {"on_each_member's_sign": {"agree": 2, "disagree": 0}, "on_each_pair's_order": {"agree": 0, "disagree": 0, "too_close_to_tell": 1}, "mean_difference": 0.0, "mean_absolute_difference_as_percent_of_the_mean_size": 1.6, "mean_absolute_difference_in_changes_between_members_as_percent_of_their_mean_size": null}, "rev-vdW-DF2 against r²SCAN+rVV10": {"on_each_member's_sign": {"agree": 2, "disagree": 0}, "on_each_pair's_order": {"agree": 0, "disagree": 0, "too_close_to_tell": 1}, "mean_difference": -0.14, "mean_absolute_difference_as_percent_of_the_mean_size": 7.4, "mean_absolute_difference_in_changes_between_members_as_percent_of_their_mean_size": null}, "ωB97M-V against r²SCAN+rVV10": {"on_each_member's_sign": {"agree": 2, "disagree": 0}, "on_each_pair's_order": {"agree": 0, "disagree": 0, "too_close_to_tell": 1}, "mean_difference": 0.05, "mean_absolute_difference_as_percent_of_the_mean_size": 2.7, "mean_absolute_difference_in_changes_between_members_as_percent_of_their_mean_size": null}, "CCSD(T) on a cluster against r²SCAN+rVV10": {"on_each_member's_sign": {"agree": 2, "disagree": 0}, "on_each_pair's_order": {"agree": 0, "disagree": 0, "too_close_to_tell": 1}, "mean_difference": 0.15, "mean_absolute_difference_as_percent_of_the_mean_size": 8.0, "mean_absolute_difference_in_changes_between_members_as_percent_of_their_mean_size": null}, "RPBE against r²SCAN+rVV10": {"on_each_member's_sign": {"agree": 2, "disagree": 0}, "on_each_pair's_order": {"agree": 0, "disagree": 0, "too_close_to_tell": 1}, "mean_difference": 0.12, "mean_absolute_difference_as_percent_of_the_mean_size": 6.4, "mean_absolute_difference_in_changes_between_members_as_percent_of_their_mean_size": null}}}, {"quantity": "the saddle's energy from the gas, in eV", "methods_and_checks": ["Plane-wave PAW DFT on slabs in the DFT code, with no zero-point terms. A learned potential proposed the structures, r²SCAN+rVV10 converged them, and any other method is a single point on those. This sort of step hasn't been checked against measurements. Where 17 of our saddles' energies from the gas were set against experiments, mostly for small molecules on silicon and metals, r²SCAN+rVV10 was off by 0.38 eV on average (70% of their mean size), and too low in 16. On the same structures the error was 0.30 eV (55%) in rev-vdW-DF2, 0.28 eV (51%) in RPBE. RPBE has no dispersion term, so can put a state that dispersion binds, as it does a large adsorbed molecule, far too high. The methods' agreement is therefore also counted without it. A value “on a cluster” is a hybrid's on the slab, corrected to the named method on a cluster that is cut from it, and so isn't independent of that hybrid's."], "members": [{"member": "Ge, at a surface Ge atom", "note": "Its own record lists a doubt.", "r²SCAN+rVV10": 1.43, "CCSD(T) on a cluster": 1.44, "HSE06-D3(BJ)": 1.23, "rev-vdW-DF2": 1.3, "RPBE": 1.99, "ωB97M-V": 1.34}, {"member": "Si, at a surface Si atom", "r²SCAN+rVV10": 1.44, "CCSD(T) on a cluster": 1.43, "HSE06-D3(BJ)": 1.18, "rev-vdW-DF2": 1.3, "RPBE": 2.01, "ωB97M-V": 1.29}], "agreement": {"margin": 0.03, "all methods but CCSD(T) on a cluster and RPBE": {"on_each_member's_sign": {"agree": 2, "disagree": 0}, "on_each_pair's_order": {"agree": 0, "disagree": 0, "too_close_to_tell": 1}}, "all methods": {"on_each_member's_sign": {"agree": 2, "disagree": 0}, "on_each_pair's_order": {"agree": 0, "disagree": 0, "too_close_to_tell": 1}}, "HSE06-D3(BJ) against r²SCAN+rVV10": {"on_each_member's_sign": {"agree": 2, "disagree": 0}, "on_each_pair's_order": {"agree": 0, "disagree": 0, "too_close_to_tell": 1}, "mean_difference": -0.23, "mean_absolute_difference_as_percent_of_the_mean_size": 16.0, "mean_absolute_difference_in_changes_between_members_as_percent_of_their_mean_size": null}, "rev-vdW-DF2 against r²SCAN+rVV10": {"on_each_member's_sign": {"agree": 2, "disagree": 0}, "on_each_pair's_order": {"agree": 0, "disagree": 0, "too_close_to_tell": 1}, "mean_difference": -0.135, "mean_absolute_difference_as_percent_of_the_mean_size": 9.4, "mean_absolute_difference_in_changes_between_members_as_percent_of_their_mean_size": null}, "ωB97M-V against r²SCAN+rVV10": {"on_each_member's_sign": {"agree": 2, "disagree": 0}, "on_each_pair's_order": {"agree": 0, "disagree": 0, "too_close_to_tell": 1}, "mean_difference": -0.12, "mean_absolute_difference_as_percent_of_the_mean_size": 8.4, "mean_absolute_difference_in_changes_between_members_as_percent_of_their_mean_size": null}, "CCSD(T) on a cluster against r²SCAN+rVV10": {"on_each_member's_sign": {"agree": 2, "disagree": 0}, "on_each_pair's_order": {"agree": 0, "disagree": 0, "too_close_to_tell": 1}, "mean_difference": 0.0, "mean_absolute_difference_as_percent_of_the_mean_size": 0.7, "mean_absolute_difference_in_changes_between_members_as_percent_of_their_mean_size": null}, "RPBE against r²SCAN+rVV10": {"on_each_member's_sign": {"agree": 2, "disagree": 0}, "on_each_pair's_order": {"agree": 0, "disagree": 0, "too_close_to_tell": 1}, "mean_difference": 0.565, "mean_absolute_difference_as_percent_of_the_mean_size": 39.4, "mean_absolute_difference_in_changes_between_members_as_percent_of_their_mean_size": null}}}, {"quantity": "the adsorption energy, in eV", "methods_and_checks": ["Plane-wave PAW DFT on slabs in the DFT code, with no zero-point terms. A learned potential proposed the structures, r²SCAN+rVV10 converged them, and any other method is a single point on those. This sort of step hasn't been checked against measurements. Where 17 of our saddles' energies from the gas were set against experiments, mostly for small molecules on silicon and metals, r²SCAN+rVV10 was off by 0.38 eV on average (70% of their mean size), and too low in 16. On the same structures the error was 0.30 eV (55%) in rev-vdW-DF2, 0.28 eV (51%) in RPBE. RPBE has no dispersion term, so can put a state that dispersion binds, as it does a large adsorbed molecule, far too high. The methods' agreement is therefore also counted without it. A value “on a cluster” is a hybrid's on the slab, corrected to the named method on a cluster that is cut from it, and so isn't independent of that hybrid's."], "members": [{"member": "Ge, at a surface Ge atom", "note": "Its own record lists a doubt.", "r²SCAN+rVV10": -0.45, "CCSD(T) on a cluster": -0.6, "HSE06-D3(BJ)": -0.69, "rev-vdW-DF2": -0.43, "RPBE": 0.42, "ωB97M-V": -0.61}, {"member": "Si, at a surface Si atom", "r²SCAN+rVV10": -0.43, "CCSD(T) on a cluster": -0.58, "HSE06-D3(BJ)": -0.66, "rev-vdW-DF2": -0.45, "RPBE": 0.44, "ωB97M-V": -0.61}], "agreement": {"margin": 0.03, "all methods but CCSD(T) on a cluster and RPBE": {"on_each_member's_sign": {"agree": 2, "disagree": 0}, "on_each_pair's_order": {"agree": 0, "disagree": 0, "too_close_to_tell": 1}}, "all methods": {"on_each_member's_sign": {"agree": 0, "disagree": 2}, "on_each_pair's_order": {"agree": 0, "disagree": 0, "too_close_to_tell": 1}}, "HSE06-D3(BJ) against r²SCAN+rVV10": {"on_each_member's_sign": {"agree": 2, "disagree": 0}, "on_each_pair's_order": {"agree": 0, "disagree": 0, "too_close_to_tell": 1}, "mean_difference": -0.235, "mean_absolute_difference_as_percent_of_the_mean_size": 53.4, "mean_absolute_difference_in_changes_between_members_as_percent_of_their_mean_size": null}, "rev-vdW-DF2 against r²SCAN+rVV10": {"on_each_member's_sign": {"agree": 2, "disagree": 0}, "on_each_pair's_order": {"agree": 0, "disagree": 0, "too_close_to_tell": 1}, "mean_difference": 0.0, "mean_absolute_difference_as_percent_of_the_mean_size": 4.5, "mean_absolute_difference_in_changes_between_members_as_percent_of_their_mean_size": null}, "ωB97M-V against r²SCAN+rVV10": {"on_each_member's_sign": {"agree": 2, "disagree": 0}, "on_each_pair's_order": {"agree": 0, "disagree": 0, "too_close_to_tell": 1}, "mean_difference": -0.17, "mean_absolute_difference_as_percent_of_the_mean_size": 38.6, "mean_absolute_difference_in_changes_between_members_as_percent_of_their_mean_size": null}, "CCSD(T) on a cluster against r²SCAN+rVV10": {"on_each_member's_sign": {"agree": 2, "disagree": 0}, "on_each_pair's_order": {"agree": 0, "disagree": 0, "too_close_to_tell": 1}, "mean_difference": -0.15, "mean_absolute_difference_as_percent_of_the_mean_size": 34.1, "mean_absolute_difference_in_changes_between_members_as_percent_of_their_mean_size": null}, "RPBE against r²SCAN+rVV10": {"on_each_member's_sign": {"agree": 0, "disagree": 2}, "on_each_pair's_order": {"agree": 0, "disagree": 0, "too_close_to_tell": 1}, "mean_difference": 0.87, "mean_absolute_difference_as_percent_of_the_mean_size": 197.7, "mean_absolute_difference_in_changes_between_members_as_percent_of_their_mean_size": null}}}, {"quantity": "the reaction energy, in eV", "methods_and_checks": ["Plane-wave PAW DFT on slabs in the DFT code, with no zero-point terms. A learned potential proposed the structures, r²SCAN+rVV10 converged them, and any other method is a single point on those. This sort of step hasn't been checked against measurements. Where 17 of our saddles' energies from the gas were set against experiments, mostly for small molecules on silicon and metals, r²SCAN+rVV10 was off by 0.38 eV on average (70% of their mean size), and too low in 16. On the same structures the error was 0.30 eV (55%) in rev-vdW-DF2, 0.28 eV (51%) in RPBE. RPBE has no dispersion term, so can put a state that dispersion binds, as it does a large adsorbed molecule, far too high. The methods' agreement is therefore also counted without it. A value “on a cluster” is a hybrid's on the slab, corrected to the named method on a cluster that is cut from it, and so isn't independent of that hybrid's."], "members": [{"member": "Ge, at a surface Ge atom", "note": "Its own record lists a doubt.", "r²SCAN+rVV10": -0.36, "CCSD(T) on a cluster": -0.42, "HSE06-D3(BJ)": -0.44, "rev-vdW-DF2": -0.38, "RPBE": -0.2, "ωB97M-V": -0.41}, {"member": "Si, at a surface Si atom", "r²SCAN+rVV10": -0.23, "CCSD(T) on a cluster": -0.27, "HSE06-D3(BJ)": -0.32, "rev-vdW-DF2": -0.26, "RPBE": -0.07, "ωB97M-V": -0.27}], "agreement": {"margin": 0.03, "all methods but CCSD(T) on a cluster and RPBE": {"on_each_member's_sign": {"agree": 2, "disagree": 0}, "on_each_pair's_order": {"agree": 1, "disagree": 0}}, "all methods": {"on_each_member's_sign": {"agree": 2, "disagree": 0}, "on_each_pair's_order": {"agree": 1, "disagree": 0}}, "HSE06-D3(BJ) against r²SCAN+rVV10": {"on_each_member's_sign": {"agree": 2, "disagree": 0}, "on_each_pair's_order": {"agree": 1, "disagree": 0}, "mean_difference": -0.085, "mean_absolute_difference_as_percent_of_the_mean_size": 28.8, "mean_absolute_difference_in_changes_between_members_as_percent_of_their_mean_size": 7.7}, "rev-vdW-DF2 against r²SCAN+rVV10": {"on_each_member's_sign": {"agree": 2, "disagree": 0}, "on_each_pair's_order": {"agree": 1, "disagree": 0}, "mean_difference": -0.025, "mean_absolute_difference_as_percent_of_the_mean_size": 8.5, "mean_absolute_difference_in_changes_between_members_as_percent_of_their_mean_size": 7.7}, "ωB97M-V against r²SCAN+rVV10": {"on_each_member's_sign": {"agree": 2, "disagree": 0}, "on_each_pair's_order": {"agree": 1, "disagree": 0}, "mean_difference": -0.045, "mean_absolute_difference_as_percent_of_the_mean_size": 15.3, "mean_absolute_difference_in_changes_between_members_as_percent_of_their_mean_size": 7.7}, "CCSD(T) on a cluster against r²SCAN+rVV10": {"on_each_member's_sign": {"agree": 2, "disagree": 0}, "on_each_pair's_order": {"agree": 1, "disagree": 0}, "mean_difference": -0.05, "mean_absolute_difference_as_percent_of_the_mean_size": 16.9, "mean_absolute_difference_in_changes_between_members_as_percent_of_their_mean_size": 15.4}, "RPBE against r²SCAN+rVV10": {"on_each_member's_sign": {"agree": 2, "disagree": 0}, "on_each_pair's_order": {"agree": 1, "disagree": 0}, "mean_difference": 0.16, "mean_absolute_difference_as_percent_of_the_mean_size": 54.2, "mean_absolute_difference_in_changes_between_members_as_percent_of_their_mean_size": 0.0}}}]}